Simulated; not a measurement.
{"formula": "Hf2NiPt9", "space_group": "P4/mmm", "property": "magnetic ground state among collinear orders", "method": {"name": "r²SCAN", "program": "dft", "known_error": "On metals of V to Ni other than oxides and halides in our tests, it told rightly whether a magnet has a net moment or is an antiferromagnet in 82 of 96, made strong magnets' net moments 14% too large on average, and gave moments to 13 of 22 that have no magnetic order. Its competing phases and elements may have used any of our builds. Put on one zero, their energies agreed within 0.13 meV per atom in nine of ten, but about one magnetic run in fifty ended in another state."}, "notes": ["The moments are spins alone, and a site's is that within a sphere whose radius is about 0.4 of its atom's shortest bond.", "The values with spin–orbit coupling rest on a further run, with no atom moved and the spins started along c. All the others leave it out.", "Plain r²SCAN's moments in the antiferromagnetic metals that we tested were about right where the measured ones are large, but 1 to 2 μB too high where those are about 2 μB or less. Plain r²SCAN also gives moments, small or large, to many metals that have no magnetic order."], "caution": "Some of these results are doubtful; see the notes after them.", "values": {"magnetic_order": "antiferromagnetic", "kind_of_order_is_decided_in_this_method": true, "net_moment_μB_per_formula_unit": 0.0, "site_moments_μB": {"Ni": [1.34, -1.34]}, "with_spin_orbit": {"sizes_of_spin_moments_μB": {"Ni": 1.3}}, "without_it_on_the_same_k_points": {"sizes_of_spin_moments_μB": {"Ni": 1.34}}, "list_of_orders": [{"order": "the ground state's order (spins opposed in half of the Ni–Ni pairs at 3.97 Å and all at 11.85 Å)", "energy_meV_per_magnetic_atom": -53}, {"order": "spins opposed in half of the Ni–Ni pairs at 3.97 Å and none at 11.85 Å", "energy_meV_per_magnetic_atom": -53}, {"order": "spins opposed in all of the Ni–Ni pairs at 3.97 Å and none at 11.85 Å", "energy_meV_per_magnetic_atom": -15.9}, {"order": "spins opposed in all of the Ni–Ni pairs at 3.97 Å and all at 11.85 Å", "energy_meV_per_magnetic_atom": -15.2}, {"order": "parallel spins", "energy_meV_per_magnetic_atom": 0}]}, "structure": {"cell": {"a": 3.964, "c": 11.879}, "sites": [["Hf", "2g", 0, 0, 0.3258], ["Ni", "1a", 0, 0, 0], ["Pt", "1c", 0.5, 0.5, 0], ["Pt", "2e", 0, 0.5, 0.5], ["Pt", "2h", 0.5, 0.5, 0.3315], ["Pt", "4i", 0, 0.5, 0.1622]], "relaxed_in": "r²SCAN", "starting_structure": "a calculated one from the Alexandria database"}, "ground_state": {"method": "r²SCAN", "program": "dft", "energy_above_hull_meV_per_atom": 9}, "notes_on_the_results": {"notes": ["By their coarse meshes of k-points, the list's energies can be several meV off.", "Spins are opposed in half of the Ni–Ni pairs at 3.96 Å and in all at 5.61 Å. The spins form alternating (101) layers, 3.8 Å apart.", "This is the lowest state found from seven collinear starts. The list's distances and energies, per Ni, are from rougher runs with fewer k-points, on the structure relaxed from parallel spins. With the two compared states relaxed and with the full k-points, this state lies 53 meV per Ni below parallel spins. The list leaves out further states, from −1.6 up."]}}